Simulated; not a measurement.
{"formula": "Pb2Se5", "space_group": "P1", "property": "electric field gradients and quadrupole couplings", "method": {"name": "r²SCAN+rVV10", "program": "dft", "known_error": "In our tests on 74 crystals, 83 quadrupole couplings of various elements lay typically 10% from the measured ones, and within 25% four times in five, though small ones can be far off."}, "notes": ["The gradients are for atoms at rest. Vzz is the tensor's principal value of largest size. A site's number counts its element's sites in the structure's order.", "Spin–orbit coupling is left out, which can move the gradients at and beside Pb. In our tests it moved some heavy elements' by next to nothing, and Bi's in Bi₂Se₃ by over half.", "We haven't compared a gradient at Pb1 and Pb2 with measurement, so the known error doesn't cover it.", "The remaining notes are on the crystal's structure and ground state.", "The ground state's two gaps alone don't show whether spin–orbit coupling has inverted the bands.", "Without spin–orbit coupling, the gap in r²SCAN+rVV10 of a compound of Pb, Bi or Po can be far wider than the real one, as it is in PbTe and Bi₂Te₃."], "caution": "Some of these results are doubtful; see the notes after them.", "values": {"sites": {"Pb1": {"Vzz_1e21_V_per_m2": -10.0, "asymmetry": 0.93, "Vzz_axis": "at 32° to its shortest bond (to Se)"}, "Pb2": {"Vzz_1e21_V_per_m2": 5.92, "asymmetry": 0.46, "Vzz_axis": "towards a neighbouring Se"}, "Se1": {"Vzz_1e21_V_per_m2": 48.9, "asymmetry": 0.22}, "Se2": {"Vzz_1e21_V_per_m2": 46.4, "asymmetry": 0.2}, "Se3": {"Vzz_1e21_V_per_m2": 48.2, "asymmetry": 0.11}, "Se4": {"Vzz_1e21_V_per_m2": 54.9, "asymmetry": 0.26}, "Se5": {"Vzz_1e21_V_per_m2": -51.1, "asymmetry": 0.49}}}, "structure": {"cell": {"a": 5.412, "b": 6.06, "c": 6.213, "alpha": 95.35, "beta": 94.67, "gamma": 106.42}, "sites": [["Pb", "1a", 0, 0, 0], ["Pb", "1a", 0.2205, 0.483, 0.4666], ["Se", "1a", -0.0156, -0.0627, 0.4948], ["Se", "1a", 0.1411, 0.5626, 0.99], ["Se", "1a", 0.5566, 0.5569, 0.8929], ["Se", "1a", 0.5732, 0.246, 0.2475], ["Se", "1a", 0.5778, 1.0054, 0.5402]], "relaxed_in": "r²SCAN+rVV10", "starting_structure": "a calculated one from the Alexandria database"}, "ground_state": {"method": "r²SCAN+rVV10", "program": "dft", "energy_above_hull_meV_per_atom": 88, "magnetic_order": "none"}, "notes_on_the_results": {"notes": ["By Löwdin's projections, Pb1's p orbital along the axis of Vzz holds 0.55 electrons, and the two across it 0.52 each on average; Pb2's p orbital along the axis of Vzz holds 0.52 electrons, and the two across it 0.53 each on average. These counts move charge from anions to cations, so they compare only between sites with like neighbours, and to about 0.03 electron. In our tests an imbalance of under 0.2 electron followed the gradient poorly.", "Where the asymmetry is near 1, Vzz's sign and axis say little.", "The remaining notes are on the crystal's structure and ground state.", "The crystal's relaxation moved far from the starting structure."]}, "run_times": {"this_property": ["r²SCAN+rVV10 single point with electric field gradients (7 atoms, 210 k-points): 12 s on 16 vCPUs (AMD EPYC).", "r²SCAN+rVV10 single point (7 atoms, 210 k-points): 13 s on 16 vCPUs (AMD EPYC).", "Together these used 6.7 vCPU-minutes."]}}